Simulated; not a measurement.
{"formula": "Tl2MnScO6", "space_group": "P1", "property": "orbital make-up of the electronic states", "method": {"name": "r²SCAN, with Löwdin's projections of the states", "program": "our DFT code", "known_error": "In our tests on 61 crystals, our DFT code and VASP agreed within 0.05 eV on a centre and 1 point on a share nine times in ten, but another choice of orbitals often changes a share by 10 to 60% of itself, and typically moves a centre by 0.1 eV, or by 0.3 for an early metal's d and 0.7 for a metal's p."}, "notes": ["Our DFT code projects the states on free atoms' orbitals, made orthogonal by Löwdin's method, and our own script averages over energy, so counts and shares are approximate.", "A shell's centre is the mean energy of the middle 80% of its filled states, over all its element's atoms, and its marks are the means around their 10% and 90% points. Its count includes its share of the bonds, so a formally empty shell has one too.", "What a shell has below the lowest energy that is counted, as in the 2s bands of N, O and F, is left out, so its count can be short.", "Energies are from the valence-band top, and states are counted down to −12 eV, or −17 for Tl 6s. A shell may have gaps between its marks, so its centre is a mean and needn't be a level. Weight in a distant band can pull a mark far out, and the centre too.", "The shares of the highest filled and the lowest empty state are means over any states that are degenerate with them. Those within 0.3 eV can differ, since a flatter band nearby can outweigh that state.", "The rest of the states lies in shells that aren't named, such as most elements' outer s, or in no orbital, as between the atoms. Most metals' empty p shells aren't projected on, so their neighbours' counts and shares take in part of that weight.", "The d shell of Sc is wide enough to take in part of the neighbours' states, so its weight in the filled states can be too high.", "These states are calculated without spin–orbit coupling, which would split Tl 6p.", "The remaining notes are on the crystal's structure and ground state.", "r²SCAN can choose the wrong magnetic order, or give one to a crystal that really has none."], "caution": "The crystal's structure or ground state is in some doubt; see the notes after the results.", "values": {"filled_shells": {"Tl 6s": {"electrons_per_atom": 0.8, "centre_eV": -6.48, "lower_mark_eV": -7.2, "upper_mark_eV": -3.8}, "Tl 6p": {"electrons_per_atom": 0.7, "centre_eV": -4.19, "lower_mark_eV": -6.2, "upper_mark_eV": -2.4}, "Mn 3d": {"electrons_per_atom": 4.9, "centre_eV": -3.13, "lower_mark_eV": -5.5, "upper_mark_eV": -0.7}, "Sc 3d": {"electrons_per_atom": 1.2, "centre_eV": -4.03, "lower_mark_eV": -6.5, "upper_mark_eV": -2.0}, "O 2p": {"electrons_per_atom": 5.0, "centre_eV": -3.44, "lower_mark_eV": -6.0, "upper_mark_eV": -1.7}}, "shares_within_0.3_eV_of_the_valence_band_top_percent": {"Mn 3d": 50, "O 2p": 39, "Sc 3d": 3, "Tl 6s": 1, "Tl 6p": 1, "the rest": 6}, "shares_within_0.3_eV_of_the_conduction_band_bottom_percent": {"O 2p": 41, "Tl 6s": 26, "Mn 3d": 7, "Tl 6p": 2, "Sc 3d": 1, "the rest": 23}, "shares_of_the_highest_filled_state_percent": {"Mn 3d": 52, "O 2p": 40, "Sc 3d": 1, "Tl 6p": 1, "Tl 6s": 1, "the rest": 6}, "shares_of_the_lowest_empty_state_percent": {"O 2p": 40, "Tl 6s": 22, "Mn 3d": 14, "Sc 3d": 1, "the rest": 23}}, "structure": {"cell": {"a": 5.365, "b": 5.503, "c": 5.568, "alpha": 61.94, "beta": 89.96, "gamma": 62.24}, "sites": [["Tl", "1a", 0, 0, 0], ["Tl", "1a", 0.4865, 1.0001, 0.5092], ["Mn", "1a", 0.267, 0.4589, 0.829], ["Sc", "1a", 0.7603, 0.4632, 0.3209], ["O", "1a", 0.0581, 0.3157, 0.1003], ["O", "1a", 0.1404, 0.317, 0.622], ["O", "1a", 0.4008, 0.5574, 0.075], ["O", "1a", 0.5049, 0.5607, 0.5955], ["O", "1a", 0.6484, 0.9385, 0.1277], ["O", "1a", 0.89, 0.9707, 0.6086]], "relaxed_in": "r²SCAN", "starting_structure": "a calculated one from the Alexandria database"}, "ground_state": {"method": "r²SCAN", "program": "our DFT code", "energy_above_hull_meV_per_atom": 105, "magnetic_order": "antiferromagnetic"}, "notes_on_the_results": {"notes": ["The remaining notes are on the crystal's structure and ground state.", "Without a U, the gap in r²SCAN of a compound with moments on an open d shell can be several times too narrow."]}, "run_times": {"this_property": ["Our DFT code, r²SCAN single point with density of states (20 atoms, 168 k-points, 792-point k-mesh for the density of states, spin-polarised): 5.3 min on 16 vCPUs (Intel Xeon)."]}}